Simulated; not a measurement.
{"formula": "ZrS2", "space_group": "P6_3mc", "property": "point defect", "of": {"defect": "Tb on Zr's site"}, "method": {"name": "r²SCAN+rVV10 supercell at one k-point, searched from several starting structures in PBEsol, corrected for its size, and set against HSE06's band edges, with the 4f electrons of Tb held in the core, as many as Tb³⁺ has", "program": "VASP 6.6.1, with our DFT code for the band edges and the permittivity, and pydefect 0.10.1 for the correction", "known_error": "This sort of defect wasn't checked systematically, but donors' levels deeper than 0.1 eV were 0.4 eV from measured ones on average, and anion vacancies' 0.6 eV; any level at which the 4f shell of Tb gains or loses an electron is missing, and so is any charge that needs one; formation energies were 0.5 eV off for Schottky and Frenkel pairs, nearly all in halides, and a like calculation of neutral oxygen vacancies was 0.8 eV off."}, "notes": ["Charges from +1 to −1 were calculated, in a supercell of 54 atoms whose images lie 11.0 Å apart. There, at one mean-value k-point, away from Γ, VASP relaxed ten defect structures with PBEsol, and then, with r²SCAN+rVV10, the best at each charge that the defect held. A relaxation stops, often at its first step in the second functional, once it is predicted to gain under 4 meV more in the first or 8 meV in the second, and that gain is counted. One that runs out of steps may have up to 50 meV left. The size correction (after Kumagai and Oba) uses a static permittivity of 5 to 43 by axis.", "The 4f electrons of Tb are held in the core, so any band edge, level or trapping that they would bring is left out.", "Only the nearest neighbours are listed, so longer bonds may be left out.", "The remaining notes are on the crystal's structure and ground state.", "The gap in r²SCAN+rVV10 is typically 20 to 30% too narrow, by our tests."], "structure": {"cell": {"a": 3.677, "c": 11.854}, "sites": [["Zr", "2b", "1/3", "2/3", 0], ["S", "2a", 0, 0, 0.1216], ["S", "2b", "1/3", "2/3", 0.3785]], "relaxed_in": "r²SCAN+rVV10", "starting_structure": "a calculated one from the Open Quantum Materials Database"}, "values": {"host_band_gap_eV": 1.78, "stable_charges": [0, -1], "transition_levels": [{"charges": "0/-1", "above_valence_band_eV": 0.03, "below_conduction_band_eV": 1.76, "kind": "shallow acceptor"}], "formation_energy_with_fermi_level_at_valence_band_top_eV": {"+1": 2.17, "0": 2.04, "-1": 2.07}, "formation_energy_with_fermi_level_in_mid_gap_eV": 1.18, "growth_for_these_energies": {"favours_the_defect": "most", "chemical_potentials_from_elements_at_0_K_eV": {"Tb": -5.69, "Zr": -4.61}, "in_equilibrium_with": ["solid ZrS₃ from the Materials Project", "solid Tb₂ZrS₅ from the Materials Project"]}}, "ground_state": {"method": "r²SCAN+rVV10", "program": "our DFT code", "energy_above_hull_meV_per_atom": 0, "magnetic_order": "none"}, "notes_on_the_results": {"notes": ["Aligned by the mean electrostatic potential, HSE06's valence-band top lies 0.31 eV below r²SCAN+rVV10's, and its conduction-band bottom 0.19 eV above r²SCAN+rVV10's, whose gap is 1.29 eV with the supercell's settings. Unless it is said below, a deep level stays put while those edges move, so its depth changes by that edge's shift.", "The level (0/−1) is shallow: no deeper state of its hole was found by a search that began in PBEsol, and a hydrogen-like model with a calculated band mass of 0.85 free-electron masses binds it by roughly 0.025 eV. No positive state was found to be stable in the gap (though the crossing (+1/−1) lies only 0.05 eV inside the valence band).", "At a charge of −1, it has 6 S at 2.69 Å, where Zr had 6 S at 2.57 Å.", "At a charge of +1 it or the atoms near it can rearrange, but the best such structure that was found misses being stable by 0.12 eV where it comes nearest: it has 6 S at 2.56 to 2.95 Å, where Zr had 6 S at 2.57 Å (of which 1 S is now 3.89 Å away), and lies 1.6 Å off the site, and one S atom has moved 1.2 Å towards the defect's site, and two S have formed a bond of 2.15 Å."]}, "run_times": {"this_property": ["Our DFT code, r²SCAN single point, 2 runs (6 atoms): 6 s (72 k-points) and 8 s (400 k-points) on 4 vCPUs (AMD EPYC).", "Our DFT code, r²SCAN single point with band energies, 4 runs (6 atoms): from 6 s (72 k-points, bands at 24 k-points) to 9 s (72 k-points, bands at 64 k-points) on 4 vCPUs (AMD EPYC), summing to 30 s.", "Our DFT code, HSE06 single point with band energies (6 atoms, 192 k-points, bands at 1 k-point): 22 s on 16 vCPUs (AMD EPYC).", "Our DFT code, r²SCAN DFPT Γ-point phonons, permittivity and Born charges with their ground state (6 atoms, 192 k-points, 576-point k-mesh for the density and further k-points of its own for the field's response): 22 s on 16 vCPUs (AMD EPYC).", "pydefect, finite-size charge corrections, 14 runs: 2 to 4 s each on 4 vCPUs (AMD EPYC), summing to 37 s.", "Its runs, timed or not, include those on the perfect crystal, and any on an element, but not those behind its hull of competing phases."]}}